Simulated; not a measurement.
{"material": "amorphous SiO₂", "defect": "Cr in place of Si", "method": "These results are calculated by density functional theory, in the hybrid HSE06 unless a key names another functional. The film is modelled by 6 periodic cells, with no surface, which were chosen from 12 for a low energy, a wide gap and few dangling bonds. First the learned potential PET-MAD-S 1.6 quenched them from the melt at about 80 K/ps, with springs to keep hot anions from pairing. r²SCAN then aged each by keeping whichever of over 100 local disturbances lowered it, and r²SCAN+rVV10 relaxed it to zero stress. Plain r²SCAN then relaxed its atoms once more. Each site is a random Si atom of a cell. The film only relaxes about the defect, and isn't melted or annealed with it, so an impurity that was there during growth may be bonded otherwise. Our plane-wave PAW DFT code relaxed each charge at fixed volume and spin, first in r²SCAN (500 eV) from distorted starts and from the neighbouring charges' structures, and then in HSE06 (450 eV) from the best of those, at the k-point (¼, ¼, ¼), with Γ too for the band edges. Spin–orbit coupling and zero-point motion are left out. Charged cells have Kumagai and Oba's correction, and vertical levels that of Gake et al., both in our own code, with the film's dielectric constants from perturbation theory in r²SCAN, at Γ in one to three of its cells.", "known_error": "In our tests, mostly on vacancies, H and main-group guests in oxides and nitrides, a site's thermodynamic level in HSE06 moved by 0.05 eV in VASP at the same structures (root mean square), by 0.2 in a cell four times as large, and by 0.2 with 60% more starts, which moved a mean of six sites by 0.1. Most hardly moved, and a few by 1 eV or more. Those starts moved HSE06's vertical levels by 0.4 eV, and formation energies in both HSE06 and r²SCAN by 0.2, apart from two sites in Si₃N₄. Where we compared them, HSE06's gaps of such cells lay from about 1.5 eV under measured ones (SiO₂ and AlN) to about 1 over (Nb₂O₅), so whether a level near an edge is in a real film's gap isn't settled.", "check_against_measurements": "In HSE06, eleven vertical levels in amorphous oxides were 0.9 eV from measured absorption, photoemission and detrapping energies (root mean square), which misses our bar of 0.6, though an absorption also has the attraction that these leave out. The error in a change was 1.2 eV, against 2.1 for predicting none. HSE06's thermodynamic levels in two silicate glasses failed against redox potentials in melts: under 80% of pairs were in order, and changes were worse than predicting none. A melt compensates each charge and these cells don't, and the errors follow the defect's charge, by about 1 eV for each unit.", "warnings": ["Some of these results are doubtful; see the notes after them."], "definitions": "A level is the Fermi level at which two relaxed charges are equal in energy, whatever barrier lies between them. A vertical level keeps the atoms of its first charge, and has no attraction between electron and hole. Each method's edges are its own highest filled and lowest empty levels of the same cell with nothing added. They can be tail states, and they and the film's own traps can lie on the miscoordinated atoms that a fast quench leaves. U is the level at which a charge gains an electron less that at which it loses one. It is given only at sites where every carrier is on or beside the defect, and the spin on the Cr changes in both steps with no bond between anions made or broken, so its mean needn't be the difference of the mean levels. A carrier counts as spread if under about half of it lies in a sphere of 15 atoms' volume. So small a cell can't hold a shallow, hydrogen-like state. A state with no unpaired electron is spin-restricted. Each method has its own state of each charge, which is the lowest that it found, except that one with a spread carrier has to be 0.7 eV lower to count, and one with a carrier trapped elsewhere 0.5 eV. Charges that weren't tried can be lower, as the film itself can trap further carriers. A bond is any contact within 0.45 Å of the covalent radii's sum that no third atom bridges at over 80°. Formation energies have the Fermi level at the method's own valence edge, and exchange atoms with bcc Cr and Si. They leave out what the glass itself gained, where undoing the defect shows a gain. If the Cr held all the change, its formal valence would be the charge plus 4.", "charges_tried": ["+2", "+1", "0", "−1", "−2"], "sites": 6, "levels": [{"charges": "+2/+1", "above_valence_edge_in_hse06_ev": {"mean": -0.45, "standard_deviation": 0.18, "sites": 6}, "below_conduction_edge_in_hse06_ev": {"mean": 7.95, "standard_deviation": 0.15, "sites": 6}, "above_valence_edge_by_site_in_hse06_ev": [-0.17, -0.49, -0.58, -0.66, -0.5, -0.33], "above_valence_edge_in_r2scan_ev": {"mean": -0.68, "standard_deviation": 0.18, "sites": 6}, "notes_on_hse06": ["At all 6 sites it lies below the valence edge, so charge +2 is at best metastable."]}, {"charges": "+1/0", "above_valence_edge_in_hse06_ev": {"mean": 1.47, "standard_deviation": 0.08, "sites": 6}, "below_conduction_edge_in_hse06_ev": {"mean": 6.03, "standard_deviation": 0.07, "sites": 6}, "above_valence_edge_by_site_in_hse06_ev": [1.58, 1.4, 1.35, 1.48, 1.47, 1.52], "above_valence_edge_in_r2scan_ev": {"mean": 1.12, "standard_deviation": 0.07, "sites": 6}}, {"charges": "0/−1", "above_valence_edge_in_hse06_ev": {"mean": 4.34, "standard_deviation": 0.2, "sites": 6}, "below_conduction_edge_in_hse06_ev": {"mean": 3.15, "standard_deviation": 0.21, "sites": 6}, "above_valence_edge_by_site_in_hse06_ev": [4.35, 4.31, 4.03, 4.25, 4.59, 4.51], "above_valence_edge_in_r2scan_ev": {"mean": 3.82, "standard_deviation": 0.18, "sites": 6}}, {"charges": "−1/−2", "above_valence_edge_in_hse06_ev": {"mean": 7.08, "standard_deviation": 0.22, "sites": 6}, "below_conduction_edge_in_hse06_ev": {"mean": 0.41, "standard_deviation": 0.24, "sites": 6}, "above_valence_edge_by_site_in_hse06_ev": [7.14, 6.73, 7.15, 6.9, 7.33, 7.24], "above_valence_edge_in_r2scan_ev": {"mean": 6.44, "standard_deviation": 0.26, "sites": 6}}], "vertical_levels": [{"from_charge": "+2", "to_charge": "+1", "above_valence_edge_in_hse06_ev": {"mean": 0.69, "standard_deviation": 0.15, "sites": 6}, "below_conduction_edge_in_hse06_ev": {"mean": 6.8, "standard_deviation": 0.12, "sites": 6}, "above_valence_edge_by_site_in_hse06_ev": [0.95, 0.66, 0.59, 0.55, 0.62, 0.78]}, {"from_charge": "+1", "to_charge": "+2", "above_valence_edge_in_hse06_ev": {"mean": -1.3, "standard_deviation": 0.09, "sites": 2}, "below_conduction_edge_in_hse06_ev": {"mean": 8.82, "standard_deviation": 0.03, "sites": 2}, "above_valence_edge_by_site_in_hse06_ev": [-1.23, null, null, null, null, -1.36], "notes_on_hse06": ["At 2 of the 6 sites it lies within the valence band.", "At 4 of the 6 sites there is no value, as a carrier lay away from the defect, the orbital nearest the gap wasn't the defect's, the changed state wasn't found on it, or a calculation failed. The mean leaves such sites out."]}, {"from_charge": "+1", "to_charge": "0", "above_valence_edge_in_hse06_ev": {"mean": 2.65, "standard_deviation": 0.09, "sites": 6}, "below_conduction_edge_in_hse06_ev": {"mean": 4.84, "standard_deviation": 0.08, "sites": 6}, "above_valence_edge_by_site_in_hse06_ev": [2.78, 2.55, 2.55, 2.72, 2.64, 2.67]}, {"from_charge": "0", "to_charge": "+1", "above_valence_edge_in_hse06_ev": {"mean": 0.32, "standard_deviation": 0.08, "sites": 6}, "below_conduction_edge_in_hse06_ev": {"mean": 7.17, "standard_deviation": 0.08, "sites": 6}, "above_valence_edge_by_site_in_hse06_ev": [0.39, 0.29, 0.2, 0.27, 0.35, 0.42]}, {"from_charge": "0", "to_charge": "−1", "above_valence_edge_in_hse06_ev": {"mean": 5.97, "standard_deviation": 0.2, "sites": 6}, "below_conduction_edge_in_hse06_ev": {"mean": 1.52, "standard_deviation": 0.21, "sites": 6}, "above_valence_edge_by_site_in_hse06_ev": [6.0, 5.96, 5.64, 5.91, 6.24, 6.09]}, {"from_charge": "−1", "to_charge": "0", "above_valence_edge_in_hse06_ev": {"mean": 2.77, "standard_deviation": 0.16, "sites": 6}, "below_conduction_edge_in_hse06_ev": {"mean": 4.72, "standard_deviation": 0.17, "sites": 6}, "above_valence_edge_by_site_in_hse06_ev": [2.81, 2.71, 2.52, 2.7, 2.95, 2.93]}, {"from_charge": "−1", "to_charge": "−2", "above_valence_edge_in_hse06_ev": {"mean": 8.65, "standard_deviation": 0.16, "sites": 6}, "below_conduction_edge_in_hse06_ev": {"mean": -1.16, "standard_deviation": 0.17, "sites": 6}, "above_valence_edge_by_site_in_hse06_ev": [8.69, 8.36, 8.62, 8.7, 8.8, 8.73], "notes_on_hse06": ["At all 6 sites it lies within the conduction band."]}, {"from_charge": "−2", "to_charge": "−1", "above_valence_edge_in_hse06_ev": {"mean": 5.41, "standard_deviation": 0.43, "sites": 6}, "below_conduction_edge_in_hse06_ev": {"mean": 2.09, "standard_deviation": 0.43, "sites": 6}, "above_valence_edge_by_site_in_hse06_ev": [5.59, 5.12, 5.67, 4.67, 5.78, 5.62]}], "u_by_charge_in_hse06_ev": {"+1": {"mean": 1.92, "standard_deviation": 0.13, "sites": 6}, "0": {"mean": 2.87, "standard_deviation": 0.16, "sites": 6}, "−1": {"mean": 2.74, "standard_deviation": 0.23, "sites": 6}}, "states_in_hse06": [{"charge": "+2", "sites_where_it_is_the_lowest_of_the_charges_tried_somewhere_in_the_gap": 0, "sites_by_unpaired_electrons": {"0": 6}, "bonds_of_the_added_Cr": {"O": {"mean_number": 4.0, "mean_length_angstrom": 1.63}}, "formation_energy_in_r2scan_ev": {"mean": 3.24, "standard_deviation": 0.21, "sites": 6}}, {"charge": "+1", "sites_by_where_its_carriers_lie": {"on or beside the defect": 6}, "sites_where_it_is_the_lowest_of_the_charges_tried_somewhere_in_the_gap": 6, "sites_by_unpaired_electrons": {"1": 6}, "sites_by_element_with_most_spin": {"Cr": 6}, "spin_on_the_added_Cr_where_the_state_has_unpaired_electrons": {"mean": 0.96, "standard_deviation": 0.01, "sites": 6}, "bonds_of_the_added_Cr": {"O": {"mean_number": 4.0, "mean_length_angstrom": 1.68}}, "formation_energy_in_r2scan_ev": {"mean": 2.56, "standard_deviation": 0.1, "sites": 6}}, {"charge": "0", "sites_by_where_its_carriers_lie": {"on or beside the defect": 6}, "sites_where_it_is_the_lowest_of_the_charges_tried_somewhere_in_the_gap": 6, "sites_by_unpaired_electrons": {"2": 6}, "sites_by_element_with_most_spin": {"Cr": 6}, "spin_on_the_added_Cr_where_the_state_has_unpaired_electrons": {"mean": 1.81, "standard_deviation": 0.02, "sites": 6}, "bonds_of_the_added_Cr": {"O": {"mean_number": 4.0, "mean_length_angstrom": 1.75}}, "formation_energy_in_r2scan_ev": {"mean": 3.68, "standard_deviation": 0.12, "sites": 6}}, {"charge": "−1", "sites_by_where_its_carriers_lie": {"on or beside the defect": 6}, "sites_where_it_is_the_lowest_of_the_charges_tried_somewhere_in_the_gap": 6, "sites_by_unpaired_electrons": {"3": 6}, "sites_by_element_with_most_spin": {"Cr": 6}, "spin_on_the_added_Cr_where_the_state_has_unpaired_electrons": {"mean": 2.75, "standard_deviation": 0.02, "sites": 6}, "bonds_of_the_added_Cr": {"O": {"mean_number": 4.0, "mean_length_angstrom": 1.86}}, "formation_energy_in_r2scan_ev": {"mean": 7.49, "standard_deviation": 0.29, "sites": 6}}, {"charge": "−2", "sites_by_where_its_carriers_lie": {"on or beside the defect": 6}, "sites_where_it_is_the_lowest_of_the_charges_tried_somewhere_in_the_gap": 6, "sites_by_unpaired_electrons": {"4": 6}, "sites_by_element_with_most_spin": {"Cr": 6}, "spin_on_the_added_Cr_where_the_state_has_unpaired_electrons": {"mean": 3.7, "standard_deviation": 0.03, "sites": 6}, "bonds_of_the_added_Cr": {"O": {"mean_number": 3.8, "mean_length_angstrom": 1.99}}, "formation_energy_in_r2scan_ev": {"mean": 13.93, "standard_deviation": 0.46, "sites": 6}}], "film": {"cells": 6, "atoms_in_a_cell": {"O": 72, "Si": 36}, "atoms_of_all_its_cells_by_number_of_bonds_in_r2scan": {"O": {"2": 432}, "Si": {"4": 216}}, "density_in_r2scan_rvv10_g_per_cm3": 2.26, "static_dielectric_constant_in_r2scan": 3.8, "electronic_dielectric_constant_in_r2scan": 2.14, "gap_in_hse06_ev": 7.49, "gap_in_r2scan_ev": 6.37, "cells_found_to_trap_one_hole_stably_with_nothing_added_in_hse06": "2 of 6", "cells_found_to_trap_one_electron_stably_with_nothing_added_in_hse06": "1 of 6"}, "notes_on_the_results": {"warnings": ["HSE06 often shares a hole between two O in silica, as at five of our six sites of Al there, where spin resonance finds it on one."]}, "run_times": ["a batch of r²SCAN relaxations in our DFT code, 114 runs (108 atoms): 15 to 1,094 s each on 16 vCPUs (AMD EPYC, Intel Xeon).", "a batch of r²SCAN single points in our DFT code, 6 runs (108 atoms): 9 to 12 s each on 16 vCPUs (AMD EPYC).", "a batch of HSE06 relaxations in our DFT code, 46 runs (108 atoms): 51 to 685 s each on 16 vCPUs (AMD EPYC).", "a batch of HSE06 single points in our DFT code, 12 runs (108 atoms): 28 to 2,070 s each on 16 vCPUs (AMD EPYC)."]}